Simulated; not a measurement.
{"formula": "Y2SnI2", "space_group": "R-3m", "property": "effective masses", "method": {"name": "r²SCAN+rVV10 without spin–orbit coupling or phonons, as the bare bands' conductivity masses, averaged over each edge's carriers at 300 K", "program": "The DFT code and BoltzTraP2 26.3.1", "known_error": "In our tests against HSE06 with spin–orbit coupling, r²SCAN's mean masses were 8% off for the electrons of 12 semiconductors and 13% off for the holes of nine, which were mostly too light."}, "notes": ["A carrier's mass is the harmonic mean over directions.", "The distance to the next band is the least at one k-point, among the states within 0.1 eV of the edge.", "Spin–orbit coupling on its heavy atoms can change the masses markedly.", "Spin–orbit coupling splits a degenerate valence top, and can make the holes' density-of-states mass lighter.", "Values are capped at 50 mₑ. A heavier mass is only rough, and the interpolation's noise can make it far too light.", "Coordinates of k are in the reciprocal axes of the conventional cell.", "The remaining notes are on the crystal's structure and ground state.", "With spin–orbit coupling a gap in r²SCAN+rVV10 is usually too narrow, so it needn't be nearer the real one than the gap without."], "caution": "The crystal's structure or ground state is in some doubt; see the notes after the results.", "structure": {"cell": {"a": 4.363, "c": 31.852}, "sites": [["Y", "6c", 0, 0, 0.3863], ["Sn", "3a", 0, 0, 0], ["I", "6c", 0, 0, 0.2199]], "relaxed_in": "r²SCAN+rVV10", "starting_structure": "a calculated one, made by putting other elements into a structure from the Materials Project or the Crystallography Open Database and relaxing it with the learned potential PET-OMat"}, "values": {"electron_mass_mₑ": 0.36, "electron_masses_by_direction_mₑ": {"in the ab plane": 0.24, "along c": "over 50"}, "electron_density_of_states_mass_mₑ": 2.4, "effective_density_of_conduction_states_at_300_K_per_cm3": 9.5e+19, "conduction_bottom_at": "zone-boundary point k = (0.5, 0, 0.5)", "distance_to_the_next_conduction_band_eV": 1.78, "hole_mass_mₑ": 0.75, "hole_masses_by_direction_mₑ": {"in the ab plane": 0.51, "along c": 7.9}, "hole_density_of_states_mass_mₑ": 1.7, "effective_density_of_valence_states_at_300_K_per_cm3": 5.4e+19, "valence_top_at": "Γ", "distance_to_the_next_valence_band_eV": 0.0}, "ground_state": {"method": "r²SCAN+rVV10", "program": "dft", "energy_above_hull_meV_per_atom": 0, "magnetic_order": "none"}, "notes_on_the_results": {"notes": ["Electrons, whose edge lies at the zone-boundary point k = (0.5, 0, 0.5): 0.24 mₑ in the ab plane and 90 along c, with a harmonic mean of 0.36. Their density-of-states mass, with all bands and valleys, is 2.42 mₑ. At the edge's own wavevector, the next band lies 1.86 eV higher. Among the states within 0.1 eV of the edge, that vertical distance falls to about 1.78 eV.", "Two bands meet at the valence top, to within 5 meV.", "The remaining notes are on the crystal's structure and ground state.", "In r²SCAN+rVV10, a gap as narrow as this crystal's is often half the real one, or less.", "Spin–orbit coupling takes the ground state's density of states at the Fermi level from 0.00 to 0.03 per eV per atom."]}, "run_times": {"this_property": ["r²SCAN+rVV10 single point with band energies (5 atoms, 144 k-points, bands at 48 k-points): 5 s on 4 vCPUs (AMD EPYC).", "r²SCAN+rVV10 single point with band energies, 5 runs (5 atoms, 144 k-points): from 4 s to 7 s (both of those: bands at 320 k-points) on 16 vCPUs, summing to 30 s.", "BoltzTraP2, band interpolation and Boltzmann transport (5 atoms, 3 bands, 723 irreducible k-points): 36 s on 4 vCPUs (AMD EPYC).", "Together these used 11 vCPU-minutes."]}}